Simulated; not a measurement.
{"formula": "KAg2MnBr8", "space_group": "P-1", "property": "relaxed structure and formation energy", "method": {"name": "r²SCAN+U+rVV10 (U = 1.7 eV on Mn)", "program": "dft", "known_error": "On oxides and halides with a U in our tests, it missed measured formation enthalpies by 0.03 eV per atom and volumes by 2% on average. Its competing phases and elements may have used any of our builds. Put on one zero, their energies agreed within 0.13 meV per atom in nine of ten, but about one magnetic run in fifty ended in another state."}, "notes": ["A learned potential took the relaxation's first steps, and DFT finished it. No distortion of lower symmetry was looked for, except any that an order of spins or orbitals brings, so the crystal may be unstable against one.", "The hull is built from a list of measured and predicted phases of these elements, in the same method. Most of those were relaxed by a learned potential and then loosely by DFT, which in a few left the potential's cell as it was.", "The energies of the metals with a U, and of O₂, F₂ and Cl₂, each have a shift that is fitted to measured formation enthalpies.", "The states at the Fermi level are averaged over about 0.1 eV.", "A label such as Br1 counts that element's sites, in the structure's order.", "The formation energy is relative to bcc K, fcc Ag, Mn's fitted energy and solid Br₂.", "Our list of phases has no other structure of this formula, so none was compared.", "r²SCAN+U+rVV10 can choose the wrong magnetic order, or give one to a crystal that really has none."], "caution": "Some of these results are doubtful; see the notes after them.", "structure": {"cell": {"a": 6.194, "b": 6.786, "c": 8.756, "alpha": 88.78, "beta": 94.33, "gamma": 102.84}, "sites": [["K", "1a", 0, 0, 0], ["Ag", "2i", -0.0314, 0.4659, 0.7264], ["Mn", "1b", 0, 0, 0.5], ["Br", "2i", 0.2142, 0.8194, 0.7341], ["Br", "2i", 0.271, 0.8928, 0.3083], ["Br", "2i", 0.2559, 0.3518, 0.5679], ["Br", "2i", 0.2957, 0.4579, 0.0863]], "relaxed_in": "r²SCAN+U+rVV10 (U = 1.7 eV on Mn)", "before_relaxation": {"source": "a calculated one from the Alexandria database", "space_group": "P-1", "cell": {"a": 6.895, "b": 6.94, "c": 8.967, "alpha": 93.88, "beta": 94.2, "gamma": 109.54}, "sites": [["K", "1a", 0, 0, 0], ["Ag", "2i", 0.0139, 0.4626, 0.7805], ["Mn", "1b", 0, 0, 0.5], ["Br", "2i", 0.1742, 0.8588, 0.6985], ["Br", "2i", 0.2397, 0.9418, 0.3259], ["Br", "2i", 0.2482, 0.3433, 0.5799], ["Br", "2i", 0.2712, 0.502, 0.0436]]}}, "values": {"formation_energy_eV_per_atom": -0.753, "energy_above_hull_meV_per_atom": 62, "band_gap_eV": 0.0, "states_at_fermi_level_per_eV_per_atom": 0.36, "unenhanced_sommerfeld_coefficient_mJ_per_K2_per_mol_of_atoms": 0.84, "density_g_per_cm3": 4.4, "volume_Å3_per_atom": 29.82, "magnetic_order": "ferromagnetic", "kind_of_order_is_decided_in_this_method": false, "net_moment_μB_per_formula_unit": 4.48, "dimensions_of_bonding": 2, "is_polar": false, "nearest_neighbours_Å": {"Ag–Br": 2.54, "Mn–Br": 2.61, "K–Br": 3.16}, "neighbours": {"K": "6 Br (2 at 3.16, 2 at 3.23 and 2 at 3.31 Å)", "Ag": "5 Br (4 at 2.54 to 2.59 and 1 at 3.19 Å) [AgBr₅ square pyramid; 1 more Br at 3.62 Å]", "Mn": "6 Br (2 at 2.61, 2 at 2.68 and 2 at 2.77 Å) [MnBr₆ octahedron, angles 84 to 96°]", "Br1 and Br2": "1 Ag at 2.54 to 2.56 Å, 1 Mn at 2.68 to 2.77 Å (Ag–Br–Mn 93 to 100°) and 1 K at 3.16 to 3.23 Å", "Br3": "2 Ag at 2.59 and 3.19 Å and 1 Mn at 2.61 Å", "Br4": "1 Ag at 2.54 Å, 1 Br at 2.99 Å and 1 K at 3.31 Å"}, "shortest_distances_of_other_pairs_Å": {"Ag–Mn": 3.82, "K–Ag": 3.96}, "lowest_mixture_of_other_formulas": [{"formula": "Ag3Br4", "space_group": "C2/m", "share_of_atoms": 0.389, "formation_energy_eV_per_atom": -0.397, "structure_is_by_analogy": true}, {"formula": "KBr3", "space_group": "Pnma", "share_of_atoms": 0.333, "formation_energy_eV_per_atom": -1.036, "structure_is_by_analogy": true}, {"formula": "MnBr2", "space_group": "P-3m1", "share_of_atoms": 0.25, "formation_energy_eV_per_atom": -1.259, "structure_is_from": "the Materials Project"}, {"formula": "Br2", "share_of_atoms": 0.028}], "energy_above_that_mixture_meV_per_atom": 62}, "notes_on_the_results": {"notes": ["The crystal's relaxation moved far from the starting structure.", "Through its 5 Br, Ag shares edges with 1 Ag and 2 Mn. Through its 6 Br, Mn shares edges with 4 Ag. That count leaves out K.", "The strongest bonds, judged by their lengths, form layers, and the shortest contact between those is Br–Br at 2.99 Å.", "The magnetic order is undecided, since the lowest states are too close to rank with confidence.", "Occupations of the d shells' natural orbitals, out of 1 for each spin, with U = 1.7 eV on Mn: Mn, majority 1.00 × 3, 0.99, 0.98 and minority 0.12, 0.09, 0.02 × 3.", "The electrons with a U may settle in several states, and this is the lowest that a search found in this cell.", "The crystal comes out as a metal with its U, which suits insulators: a U favours moments, and an order of charges or orbitals that would open a gap can be missed."]}, "run_times": {"relaxation_and_ground_state": ["The learned potential PET-OMat, first guess at the structure, which DFT may not use (12 atoms): 9 s on 4 vCPUs (AMD EPYC).", "r²SCAN+U+rVV10 single point, 30 runs (spin-polarised): from 11 s (12 atoms, 30 k-points) to 49 s (48 atoms, 24 k-points, light settings) on 16 vCPUs, summing to 11 min.", "r²SCAN+U+rVV10 single point, 2 runs (12 atoms, 18 k-points, spin-polarised, light settings): 16 to 19 s each on 4 vCPUs (Intel Xeon).", "r²SCAN+U+rVV10 search for the lowest filling of the orbitals, 2 runs (12 atoms, 8 k-points, spin-polarised, light settings): 48 s to 3.3 min each on 4 vCPUs (Intel Xeon).", "r²SCAN+U+rVV10 relaxation, 6 runs (spin-polarised): from 63 s (12 atoms, 120 k-points, 6 steps) to 5.3 min (48 atoms, 80 k-points, 4 steps) on 16 vCPUs (Intel Xeon), summing to 16 min.", "r²SCAN+U+rVV10 single point with band energies (12 atoms, 320 k-points, bands at 334 k-points, spin-polarised): 1.8 min on 16 vCPUs (Intel Xeon).", "Together these used 7.9 vCPU-hours."]}}